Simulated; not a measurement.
{"fragment": "Ti(CH3CH(CH3)O)", "formula": "TiC3H7O", "face": "C54-TiSi₂(111)", "about": "Part of a network of reactions for the thermal atomic layer deposition of TiSi2 on itself. The slab was cut from the crystal at rev-vdW-DF2's lattice (a = 4.805, b = 8.267, c = 8.541 Å), and is 6.9 Å thick, with its lowest 42% of atoms held and Si outermost. In rev-vdW-DF2 it had the lowest surface energy of 26 endings of 9 low-index faces that aren't polar, each in its smallest cell, at chemical potentials midway between those of the film's equilibria with its two neighbouring solids. In rev-vdW-DF2's tests of this slab with Cl, CO and an adatom, a finer k-mesh than the energies' moved an energy of adsorption by up to 0.01 eV (1.1%), a wider cell (where the site was the same) by 0.006 eV (0.5%), and more held layers by 0.04 eV (3.5%), where the percentages are of those energies' mean size. The film is taken to be this form of the crystal, though it may grow in another, or be amorphous.", "method": "Plane-wave PAW DFT. rev-vdW-DF2 made the structures and vibrations, from starts that learned potentials proposed, and r²SCAN+rVV10, optB88-vdW and RPBE are single points on those structures. optB88-vdW is close kin to rev-vdW-DF2, so their agreement shows little, and RPBE has no dispersion, so it binds large fragments too weakly. A star marks what is adsorbed. Each fragment is alone in its cell on a clean face, where a film that grows is crowded and rough. Energies are electronic, with no zero-point energy unless they say so. The slab is Ti24Si48, with its lowest 30 atoms held, in a cell of 1.36 nm² by 25 Å, with a dipole correction. Its k-mesh is 2×2 shifted for structures and 3×3 for energies, which are extrapolated from a Gaussian smearing of 0.2 eV. Each energy had a search for lower electronic states. rev-vdW-DF2's also tested for a magnet, and the other methods have spin only where it found one. Free molecules and solids were relaxed in rev-vdW-DF2 too, in cells and meshes of their own, and each method has one cutoff for them and the slab. Atoms count as bonded within 1.22 times the sum of their covalent radii plus 0.1 Å, and hollows of different stacking aren't told apart. Wavenumbers are with the slab held still, so by the reduced mass the stretch of a bond to one of its atoms is too low, by up to about half where that atom is much the lighter.", "search": "The learned potential PET-MAD relaxed 112 starts, which were made by docking it at random sites. It then tried 96 changes to the lowest. Another learned potential relaxed 144 more starts. DFT relaxed 5 of the proposed structures.", "known_errors": ["Against 9 binding energies of H, O and small molecules on Ru, Rh and Ir, derived from measurements, the mean absolute error was 0.33 eV (29% of the mean size) in rev-vdW-DF2, 0.49 (43%) in r²SCAN+rVV10, 0.33 (29%) in optB88-vdW and 0.29 (25%) in RPBE. In rev-vdW-DF2, all of them were too strong. RPBE's error is mostly that of NH₃ and two alkanes, which it binds too weakly or not at all. In rev-vdW-DF2, 7 differences between them of over 0.2 eV (0.61 on average) were 25% off, and 100% had the right sign. So rev-vdW-DF2 missed our pass mark (0.2 eV and 25%, with differences under 50% off and 85% right in sign). Trends between faces are barely tested. No measured case had a halogen, a precursor or a large ligand, or was on Mo or a compound.", "In all 26 whole reactions that were checked against tabulated enthalpies (of metal halides, carbonyls and RuO₄), all four methods put the way from the gaseous precursor to the film too far uphill, by a mean 1.6 to 1.9 eV a molecule (47% to 57% of the mean size). Their spread doesn't show this error, and how it's shared among the steps is unknown.", "A random 75 early fragments were searched again, about three times as hard and from another seed. In rev-vdW-DF2 that found a state over 0.1 eV lower (3% of a mean formation energy) in 6 of them, by at most 0.8 eV. The larger ones among them had had about 50 to 65 starts on PET-MAD, where later ones have 112."], "formation_energy_eV": {"reaction": "Ti(solid) + 3 CH4(g) + H2O(g) → Ti(CH3CH(CH3)O)* + 3.5 H2(g)", "rev-vdW-DF2": -0.19, "r²SCAN+rVV10": -0.06, "optB88-vdW": -0.31, "RPBE": 0.71, "range": "1.02 eV, 321% of their mean size (0.25 eV without RPBE)", "signs": "differ, but only by RPBE's"}, "in_rev-vdW-DF2": {"bonded": "Ti to 4 Si and 2 Ti", "bonds_to_the_slab_Å": {"Ti1–Si(s)": [2.58, 2.59, 2.73, 2.79], "Ti1–Ti(s)": [2.75, 3.4]}, "own_bonds_Å": {"C2–C6": 1.52, "C6–C8": 1.52, "Ti1–O12": 1.78, "C6–O12": 1.43}, "bader_charge_e": 0.89, "bader_charges_e": {"Ti1": 1.4, "C2": 0.03, "C6": 0.51, "C8": 0.03, "O12": -1.09}, "work_function_eV": {"clean": 4.68, "with_it": 4.25}, "d_band_centre_of_the_bonded_atoms_when_clean_eV": 1.08, "largest_move_of_a_slab_atom_Å": 0.21, "wavenumbers_cm-1": "7i 24 27 88 109 163 191 208 233 271 341 433 462 571 843 903 915 988 1103 1115 1148 1307 1308 1344 1360 1425 1430 1438 1452 2903 2937 2941 3006 3013 3021 3023", "poses_and_their_eV_above_it_on_the_structures_mesh": [["Ti to 4 Si and 2 Ti", 0.0], ["Ti to 4 Si and 1 Ti", 0.02]], "structure_Å": "Ti1 0.00 0.00 0.77; C2 -0.38 2.05 3.97; H3 -1.43 1.74 3.94; H4 -0.21 2.79 3.17; H5 -0.18 2.52 4.94; C6 0.54 0.85 3.76; H7 0.35 0.10 4.55; C8 2.02 1.22 3.75; H9 2.21 1.97 2.97; H10 2.64 0.34 3.56; H11 2.31 1.65 4.72; O12 0.21 0.22 2.53; Ti(s) -0.14 0.00 -1.97; Ti(s) 2.81 -0.68 -1.01; Si(s) -1.15 -2.18 -0.53; Si(s) 1.62 1.57 -0.51; Si(s) 1.18 -2.35 0.04; Si(s) -1.96 1.51 0.05"}, "run_times": ["a search for a fragment's poses with the learned potential PET-MAD (84 atoms): 510 s on 16 vCPUs (AMD EPYC).", "relaxations with a learned potential, and not DFT (84 atoms): 34 s on one shared H100.", "rev-vdW-DF2 relaxation of a slab, 6 runs (72 to 84 atoms): 25 to 307 s each on 16 vCPUs (AMD EPYC, Intel Xeon).", "rev-vdW-DF2 single point on a slab, with a search for lower electronic states, 4 runs (72 to 84 atoms): 14 to 327 s each on 16 vCPUs (AMD EPYC, Intel Xeon).", "r²SCAN+rVV10 single point on a slab, with a search for lower electronic states, 2 runs (72 to 84 atoms): 85 to 470 s each on 16 vCPUs (AMD EPYC, Intel Xeon).", "optB88-vdW single point on a slab, with a search for lower electronic states, 2 runs (72 to 84 atoms): 27 to 303 s each on 16 vCPUs (AMD EPYC, Intel Xeon).", "RPBE single point on a slab, with a search for lower electronic states, 2 runs (72 to 84 atoms): 19 to 61 s each on 16 vCPUs (AMD EPYC).", "rev-vdW-DF2 force constants of an adsorbate by finite differences in the DFT code, 2 runs (84 atoms): 645 to 664 s each on 16 vCPUs (AMD EPYC, Intel Xeon)."]}